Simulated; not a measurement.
{"material": "amorphous SiO₂/largely crystalline HfO₂ with an oxide layer of 75% La and 25% B", "family": "dipole layers between amorphous silica and largely crystalline hafnia", "design": {"dopant": "B", "codopant": "La", "share": 75}, "added_cations_1e14_per_cm2": {"B": 1.81, "La": 5.44}, "method": "Learned potentials made this structure. NEP89 quenched the two films, and PET-MAD relaxed them, and then, with every mass set to 25 u, melted the middle of the stack at 5000 K, held it at 3200 K for 4.5 ps, cooled it to 1400 K in 9 ps and then to 100 K, and relaxed it. r²SCAN at 500 eV (PAW, Γ point, dipole correction) then relaxed it for up to 12 steps, towards 0.12 eV/Å. Atoms tagged 0 stayed where the potentials put them, and those tagged 2 moved as one body. The undoped stacks' and crystalline oxides' values were calculated beforehand in the DFT code, with the same PAW files. A threshold shift is the vacuum step of a blank, which is the same stack with a layer of HfO₂, less this stack's.", "check_against_measurements": "This method missed its check: for six elements, differences between mean shifts were 0.32 V off, where 0.25 was allowed and predicting no change gives 0.44. That supports a large change's direction, and not its size. The other quantities are unchecked.", "limits": "There is no silicon channel, gate metal or fixed charge, and the layer was put at the interface by hand. The potentials have no explicit long-range electrostatics. PET-MAD's energies favour large dipoles more than r²SCAN's do, so it probably exaggerates differences between layers. The slab's free faces can set its gap. The melt's height is fixed by an assumed volume for each oxide, which the added thickness mostly repeats.", "note": "This is one small glass. Its step scatters from glass to glass by 0.6 to 1.2 V, depending on the layer, so only the mean of many is a prediction. A state's shares are as the DFT code divides it among the atoms, and another division would give other shares.", "zero_of_the_shifts": "The blank only adds HfO₂ to HfO₂, which should shift nothing, yet its vacuum step lies 0.26 ± 0.05 V from that of the stack with no layer, for an unknown cause. So the zero of these shifts is unsure by about that much, and those from the blank were mostly more negative than the measured ones.", "threshold_shift_of_all_cells_V": {"mean": -0.609, "standard_error": 0.068, "cells": 127, "mean_from_the_stack_with_no_layer": -0.345}, "r2SCAN": {"vacuum_step_hafnia_less_silica_eV": -1.085, "slab_gap_eV": 4.146, "highest_filled_state_shares": {"O": 0.93, "Si": 0.0, "Hf": 0.01, "La": 0.04, "B": 0.02}, "lowest_empty_state_shares": {"O": 0.39, "Si": 0.0, "Hf": 0.6, "La": 0.01, "B": 0.0}, "threshold_shift_V": -0.474, "largest_force_left_eV_per_angstrom": 0.105, "dopants": {"B": {"effective_coordination_number": 2.98, "oxygen_bond_angstrom": 1.382, "share_of_its_oxygens_on_Si": 0.0, "share_of_its_oxygens_on_Hf": 0.5}, "La": {"effective_coordination_number": 5.52, "oxygen_bond_angstrom": 2.438, "share_of_its_oxygens_on_Si": 0.25, "share_of_its_oxygens_on_Hf": 0.64}}, "Si_O_Si_bridges": 45, "oxygens_on_one_Si": 6, "O_O_bonds": 0}, "structure_from_the_learned_potentials": {"cell_angstrom": [10.5, 10.5, 29.0], "elements": "O O Si O O O O Si Si O O Si O O O Si O O Si Si Si O O Si O O O Si O O Si Si O O O O O Si Si O O O Si Si O O Si O O Si O O O O O O O O O Si O Si Si O O O O Si Si O O Si O Hf O Hf O Hf Hf O O Hf Hf O O O O Hf O O O O O O O Hf O Hf O Hf O Hf O O Hf O O Hf O O O Hf O Hf O O O O O Hf O O O Hf O O O O Hf Hf O Hf Hf Hf O O O Hf O O O O O Hf O O O O La La La O O B O B O La La O O O La O", "tags": "01110100010100111001001000001100110001001010111011101010000110101111011111221112112122221122211211111212211122222222111112111212122112122221122211111111111111111111", "positions_angstrom": [[2.293, 9.936, 7.014], [7.806, 0.477, 9.807], [5.8, 7.657, 11.934], [2.961, 5.223, 10.856], [10.026, 10.475, 7.219], [8.281, 7.01, 9.664], [7.614, 9.796, 5.91], [3.198, 8.731, 6.42], [0.568, 2.601, 8.487], [3.638, 1.321, 12.278], [9.346, 1.275, 5.122], [2.475, 0.302, 12.808], [1.461, 1.271, 8.495], [9.196, 4.045, 5.254], [5.53, 2.966, 11.634], [6.792, 6.344, 9.529], [7.015, 6.888, 12.733], [6.15, 9.936, 8.066], [1.002, 10.329, 7.913], [6.903, 3.757, 11.47], [3.392, 6.002, 7.296], [3.493, 7.612, 7.572], [7.404, 4.326, 12.98], [0.441, 7.893, 5.619], [5.853, 1.203, 6.104], [0.282, 7.858, 7.261], [1.754, 5.787, 7.362], [6.083, 5.442, 6.561], [4.431, 6.869, 12.434], [5.164, 0.601, 10.375], [0.398, 6.431, 8.071], [9.341, 2.633, 6.043], [6.788, 4.935, 10.374], [3.57, 2.771, 10.001], [2.081, 8.043, 5.347], [0.166, 2.857, 6.945], [4.703, 9.292, 5.938], [2.954, 4.199, 9.576], [6.062, 10.117, 6.449], [10.09, 9.16, 5.038], [2.322, 7.723, 10.961], [6.029, 2.026, 8.565], [2.872, 6.512, 11.908], [9.2, 10.286, 5.814], [0.977, 9.352, 9.225], [1.426, 3.825, 9.123], [1.188, 8.861, 10.739], [9.614, 5.577, 7.476], [9.575, 0.716, 11.718], [4.458, 1.919, 11.02], [9.801, 2.244, 9.428], [6.267, 6.156, 8.004], [2.168, 6.411, 13.353], [4.55, 5.86, 6.094], [1.685, 10.12, 11.593], [10.116, 6.56, 5.107], [7.469, 5.895, 5.788], [5.995, 3.833, 6.565], [8.076, 2.392, 7.022], [6.303, 0.562, 9.227], [5.847, 9.178, 12.323], [9.087, 5.544, 5.899], [8.865, 1.497, 10.507], [3.85, 4.76, 8.265], [10.222, 8.28, 11.244], [9.264, 5.892, 11.831], [5.832, 7.367, 10.326], [9.584, 6.914, 10.627], [6.465, 2.39, 7.047], [8.055, 2.723, 11.162], [0.3, 6.403, 9.657], [8.194, 5.832, 13.072], [6.302, 4.951, 20.222], [8.212, 0.639, 19.776], [4.6, 0.533, 21.952], [8.092, 1.795, 23.531], [2.838, 9.754, 20.288], [4.372, 5.89, 19.809], [9.846, 0.65, 13.671], [6.338, 2.946, 23.96], [6.682, 3.436, 16.458], [2.779, 8.361, 18.376], [9.838, 4.38, 22.429], [7.782, 2.481, 19.167], [4.599, 5.782, 21.947], [9.845, 0.504, 23.906], [1.088, 0.538, 21.948], [4.594, 7.042, 23.529], [2.833, 4.602, 20.26], [9.937, 7.067, 20.056], [9.847, 8.195, 23.958], [8.095, 8.511, 22.145], [4.596, 8.509, 22.14], [6.316, 10.278, 20.092], [5.101, 2.185, 18.707], [4.592, 1.795, 23.532], [4.115, 10.003, 17.986], [6.358, 3.705, 18.351], [0.978, 7.192, 18.101], [7.631, 2.951, 14.856], [2.599, 8.094, 16.273], [1.089, 1.795, 23.53], [8.389, 10.12, 18.134], [1.088, 3.262, 22.139], [1.091, 7.046, 23.525], [2.689, 7.087, 19.975], [7.879, 0.994, 14.401], [9.637, 3.462, 18.521], [6.348, 0.504, 23.903], [4.591, 3.256, 22.137], [2.841, 5.753, 23.891], [9.844, 9.632, 22.432], [8.087, 5.788, 21.948], [2.84, 4.376, 22.426], [8.089, 3.261, 22.141], [1.083, 5.786, 21.945], [1.382, 1.105, 13.674], [4.624, 4.805, 18.143], [9.1, 7.896, 16.799], [9.748, 8.48, 18.554], [10.149, 1.759, 19.448], [2.842, 8.193, 23.957], [2.604, 1.677, 19.295], [4.418, 0.589, 19.649], [9.813, 4.552, 20.31], [6.342, 5.753, 23.904], [0.901, 4.424, 18.214], [6.342, 8.194, 23.962], [1.07, 5.837, 19.725], [6.347, 9.628, 22.434], [8.1, 0.537, 21.95], [1.134, 0.482, 19.827], [8.183, 6.023, 19.911], [6.34, 4.38, 22.431], [8.163, 4.904, 18.269], [9.839, 2.946, 23.958], [2.842, 0.503, 23.899], [8.093, 7.042, 23.533], [2.841, 2.944, 23.956], [7.667, 7.715, 19.136], [9.826, 9.83, 20.326], [1.094, 8.512, 22.135], [9.838, 5.754, 23.901], [2.845, 9.628, 22.432], [9.872, 2.575, 14.422], [4.65, 7.422, 18.452], [3.22, 9.806, 13.845], [5.52, 8.499, 15.414], [2.104, 0.055, 15.858], [2.958, 3.261, 17.564], [4.026, 6.792, 15.012], [3.884, 1.73, 15.68], [10.487, 9.571, 14.695], [4.523, 2.857, 15.107], [0.913, 2.146, 16.317], [10.283, 2.62, 15.759], [4.045, 4.108, 15.372], [0.103, 7.302, 15.391], [6.396, 8.822, 17.58], [9.231, 3.106, 16.505], [8.906, 5.878, 14.472], [1.055, 9.772, 18.19], [5.55, 10.489, 14.104], [5.659, 2.528, 14.336]]}, "structure_after_r2SCAN": {"cell_angstrom": [10.5, 10.5, 29.0], "elements": "O O Si O O O O Si Si O O Si O O O Si O O Si Si Si O O Si O O O Si O O Si Si O O O O O Si Si O O O Si Si O O Si O O Si O O O O O O O O O Si O Si Si O O O O Si Si O O Si O Hf O Hf O Hf Hf O O Hf Hf O O O O Hf O O O O O O O Hf O Hf O Hf O Hf O O Hf O O Hf O O O Hf O Hf O O O O O Hf O O O Hf O O O O Hf Hf O Hf Hf Hf O O O Hf O O O O O Hf O O O O La La La O O B O B O La La O O O La O", "tags": "01110100010100111001001000001100110001001010111011101010000110101111011111221112112122221122211211111212211122222222111112111212122112122221122211111111111111111111", "positions_angstrom": [[2.293, 9.936, 7.014], [7.765, 0.497, 9.8], [5.745, 7.716, 11.888], [2.945, 5.264, 10.803], [10.026, 10.475, 7.219], [8.272, 7.056, 9.66], [7.614, 9.796, 5.91], [3.198, 8.731, 6.42], [0.568, 2.601, 8.487], [3.551, 1.408, 12.23], [9.346, 1.275, 5.122], [2.308, 0.456, 12.732], [1.461, 1.271, 8.495], [9.196, 4.045, 5.254], [5.511, 2.974, 11.554], [6.786, 6.389, 9.517], [6.992, 6.977, 12.646], [6.15, 9.936, 8.066], [1.002, 10.329, 7.913], [6.87, 3.791, 11.407], [3.392, 6.002, 7.296], [3.493, 7.612, 7.572], [7.293, 4.408, 12.914], [0.441, 7.893, 5.619], [5.853, 1.203, 6.104], [0.282, 7.858, 7.261], [1.754, 5.787, 7.362], [6.083, 5.442, 6.561], [4.389, 6.919, 12.388], [5.1, 0.611, 10.349], [0.398, 6.431, 8.071], [9.341, 2.633, 6.043], [6.783, 4.96, 10.315], [3.53, 2.782, 9.945], [2.081, 8.043, 5.347], [0.166, 2.857, 6.945], [4.703, 9.292, 5.938], [2.927, 4.219, 9.553], [6.062, 10.117, 6.449], [10.09, 9.16, 5.038], [2.332, 7.788, 10.892], [6.029, 2.026, 8.565], [2.848, 6.561, 11.832], [9.2, 10.286, 5.814], [0.942, 9.339, 9.19], [1.401, 3.842, 9.108], [1.17, 8.901, 10.712], [9.614, 5.577, 7.476], [9.507, 0.712, 11.67], [4.408, 1.946, 10.972], [9.788, 2.249, 9.408], [6.267, 6.156, 8.004], [2.094, 6.471, 13.241], [4.55, 5.86, 6.094], [1.637, 10.213, 11.49], [10.116, 6.56, 5.107], [7.469, 5.895, 5.788], [5.995, 3.833, 6.565], [8.076, 2.392, 7.022], [6.266, 0.562, 9.228], [5.778, 9.243, 12.26], [9.087, 5.544, 5.899], [8.827, 1.524, 10.474], [3.85, 4.76, 8.265], [10.22, 8.298, 11.23], [9.234, 5.916, 11.826], [5.796, 7.403, 10.284], [9.576, 6.934, 10.622], [6.465, 2.39, 7.047], [8.047, 2.772, 11.136], [0.283, 6.4, 9.654], [8.123, 5.892, 13.027], [5.748, 5.269, 20.07], [7.654, 0.997, 19.641], [4.023, 0.871, 21.802], [7.515, 2.133, 23.381], [2.277, 10.087, 20.149], [3.831, 6.201, 19.668], [9.648, 0.856, 13.618], [5.761, 3.284, 23.81], [6.358, 3.622, 16.369], [2.242, 8.666, 18.294], [9.261, 4.718, 22.279], [7.225, 2.84, 19.056], [4.023, 6.12, 21.797], [9.268, 0.842, 23.755], [0.512, 0.876, 21.798], [4.017, 7.38, 23.378], [2.283, 4.91, 20.09], [9.389, 7.384, 19.92], [9.271, 8.533, 23.808], [7.519, 8.849, 21.995], [4.02, 8.847, 21.99], [5.746, 10.638, 19.932], [4.527, 2.557, 18.575], [4.016, 2.133, 23.381], [3.541, 10.345, 17.843], [5.831, 4.039, 18.174], [0.413, 7.518, 17.97], [7.347, 3.106, 14.779], [2.194, 8.271, 16.225], [0.513, 2.133, 23.38], [7.838, 10.49, 17.998], [0.512, 3.6, 21.988], [0.514, 7.384, 23.375], [2.118, 7.384, 19.854], [7.637, 1.169, 14.266], [9.082, 3.786, 18.385], [5.772, 0.842, 23.753], [4.015, 3.594, 21.986], [2.265, 6.091, 23.74], [9.268, 9.97, 22.282], [7.511, 6.126, 21.798], [2.264, 4.714, 22.276], [7.513, 3.599, 21.99], [0.507, 6.124, 21.795], [1.187, 1.302, 13.514], [4.122, 5.205, 17.93], [8.575, 8.248, 16.678], [9.189, 8.822, 18.444], [9.584, 2.085, 19.311], [2.265, 8.531, 23.806], [2.04, 1.994, 19.126], [3.848, 0.942, 19.505], [9.256, 4.878, 20.166], [5.766, 6.091, 23.754], [0.348, 4.739, 18.056], [5.765, 8.532, 23.812], [0.51, 6.142, 19.578], [5.771, 9.966, 22.284], [7.523, 0.875, 21.8], [0.57, 0.81, 19.671], [7.633, 6.347, 19.764], [5.764, 4.718, 22.281], [7.638, 5.247, 18.106], [9.263, 3.284, 23.808], [2.265, 0.841, 23.748], [7.517, 7.38, 23.382], [2.264, 3.282, 23.806], [7.154, 8.058, 19.021], [9.26, 10.165, 20.182], [0.518, 8.85, 21.984], [9.262, 6.092, 23.75], [2.268, 9.966, 22.281], [9.603, 2.806, 14.299], [4.149, 7.814, 18.474], [2.999, 9.968, 13.807], [5.178, 8.72, 15.342], [1.886, 0.301, 15.782], [2.47, 3.587, 17.423], [3.697, 6.946, 14.954], [3.582, 1.973, 15.6], [10.257, 9.838, 14.692], [4.24, 3.066, 15.016], [0.631, 2.4, 16.169], [9.979, 2.839, 15.64], [3.77, 4.331, 15.233], [-0.281, 7.57, 15.468], [5.861, 9.177, 17.515], [8.89, 3.241, 16.395], [8.74, 5.938, 14.469], [0.525, 10.077, 18.062], [5.357, 10.623, 13.968], [5.387, 2.714, 14.262]]}, "run_times": ["melt and quench of 2 cells with the learned potential PET-MAD, 64 runs (164 atoms): 2,073 to 5,187 s each on 4 vCPUs (AMD EPYC, Intel Xeon).", "r²SCAN relaxation, 127 runs (164 atoms): 141 to 1,256 s each on 16 vCPUs (AMD EPYC, Intel Xeon).", "HSE06 single point, 4 runs (164 atoms): 614 to 1,033 s each on 16 vCPUs (Intel Xeon)."]}